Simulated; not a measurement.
{"formula": "AmSF", "space_group": "P4/nmm", "property": "relaxed structure and formation energy", "method": {"name": "r²SCAN", "program": "dft", "known_error": "On compounds of Pa to Cm in our tests, with or without rVV10, it missed over 50 measured formation enthalpies by 0.07 to 0.08 eV per atom and 147 volumes by 2.2% on average."}, "notes": ["DFT took every step of the relaxation. No distortion of lower symmetry was looked for, except any that an order of spins or orbitals brings, so the crystal may be unstable against one.", "The hull is built from a list of measured and predicted phases of these elements, in the same method. Most of those were relaxed by a learned potential and then loosely by DFT, which in a few left the potential's cell as it was.", "In our tests the cohesive energies of Th to Cm missed by up to 1 eV per atom.", "The density takes Am's mass number as 243.", "The states at the Fermi level are averaged over about 0.1 eV.", "Rough estimates, from structures that learned potentials relaxed, put some other structures of this formula higher, and DFT didn't calculate them.", "Nearly all the compounds of Am from which the hull is built are copies of like elements' compounds, so a missing competing phase is likelier than usual.", "A partly filled 5f shell has several states in r²SCAN, and a calculation can end in one that is up to 0.1 eV per atom above the lowest, with another gap and another ranking of the magnetic orders. In our tests against measurement, r²SCAN bound trivalent americium too weakly, by about 0.8 eV for each Am atom, and tetravalent by 0.4. So it can make americium divalent where it really isn't.", "The moments on americium are the spins alone, without the orbital moment. In trivalent americium, the usual kind, the orbital moment cancels the spin, so americium may really have no moment.", "Americium has no stable isotope, so this crystal is radioactive.", "r²SCAN puts the filled 5f levels of americium too high and the empty ones too low, which can close a gap, and then makes its magnetic order unreliable.", "Without a U, r²SCAN can turn an insulating oxide or halide with moments into a metal.", "r²SCAN can give a metal moments that are too large, or that the real one lacks, and can choose the wrong order."], "caution": "Some of these results are doubtful; see the notes after them.", "structure": {"origin_choice": 2, "cell": {"a": 3.904, "c": 6.931}, "sites": [["Am", "2c", 0.25, 0.25, 0.2303], ["S", "2c", 0.25, 0.25, 0.6476], ["F", "2a", 0.75, 0.25, 0]], "relaxed_in": "r²SCAN", "before_relaxation": {"source": "a guess, made by putting other elements into another crystal's structure, with its cell estimated from like compounds, by learned potentials and a fit to DFT's volumes", "space_group": "P4/nmm", "origin_choice": 2, "cell": {"a": 3.871, "c": 6.876}, "sites": [["Am", "2c", 0.25, 0.25, 0.2275], ["S", "2c", 0.25, 0.25, 0.6472], ["F", "2a", 0.75, 0.25, 0]]}}, "values": {"formation_energy_eV_per_atom": -2.9, "energy_above_hull_meV_per_atom": 8, "cohesive_energy_eV_per_atom": 4.94, "band_gap_eV": 0.0, "states_at_fermi_level_per_eV_per_atom": 0.76, "unenhanced_sommerfeld_coefficient_mJ_per_K2_per_mol_of_atoms": 1.78, "density_g_per_cm3": 9.25, "volume_Å3_per_atom": 17.6, "magnetic_order": "ferromagnetic", "kind_of_order_is_decided_in_this_method": false, "net_moment_μB_per_formula_unit": 6.0, "formation_energy_with_spin_orbit_eV_per_atom": -2.948, "band_gap_with_spin_orbit_eV": 0.0, "states_at_fermi_level_with_spin_orbit_per_eV_per_atom": null, "dimensions_of_bonding": 3, "is_polar": false, "nearest_neighbours_Å": {"Am–F": 2.52, "Am–S": 2.89}, "neighbours": {"Am": "4 F at 2.52 Å and 5 S at 2.89 Å", "S": "5 Am at 2.89 Å", "F": "4 Am at 2.52 Å"}, "shortest_distances_of_other_pairs_Å": {"Am–Am": 3.9}, "lowest_mixture_of_other_formulas": [{"formula": "AmF3", "space_group": "P6_3cm", "share_of_atoms": 0.444, "formation_energy_eV_per_atom": -4.032, "structure_is_by_analogy": true}, {"formula": "Am3S4", "space_group": "I-43d", "share_of_atoms": 0.366, "formation_energy_eV_per_atom": -2.149, "structure_is_by_analogy": true}, {"formula": "Am10S19", "space_group": "P4_2/n", "share_of_atoms": 0.19, "formation_energy_eV_per_atom": -1.735, "structure_is_by_analogy": true}], "energy_above_that_mixture_meV_per_atom": 8}, "notes_on_the_results": {"notes": ["The values with spin–orbit coupling rest on a further run, with no atom moved and the spins started along c. All the others leave it out. With Pa to Cm we haven't tested the coupling's effect on the formation energy against measurement, and it can differ much between functionals and between programs. The states vary steeply with energy near the Fermi level, so their average can be far from the density at that level itself.", "Through its 5 S and 4 F, Am shares faces with 4 Am, edges with 8 Am, and corners with 4 Am.", "The formation energy is relative to distorted double hcp Am (antiferromagnetic in r²SCAN, unlike the real metal), orthorhombic S₈ and F₂ molecules.", "The relaxed crystal is itself among the listed phases, one built by analogy with a form of SmSF.", "The magnetic order is undecided, since the lowest states are too close to rank with confidence."]}, "run_times": {"relaxation_and_ground_state": ["r²SCAN single point, 16 runs (spin-polarised): from 21 s (6 atoms, 100 k-points) to 3.6 min (6 atoms, 968 k-points) on 4 vCPUs (Intel Xeon), summing to 17 min.", "r²SCAN single point, 6 runs (spin-polarised): from 9 s (12 atoms, 250 k-points, light settings) to 90 s (24 atoms, 108 k-points, light settings) on 16 vCPUs, summing to 2.6 min.", "r²SCAN relaxation, 2 runs (6 atoms, 384 k-points, spin-polarised): 19 s (5 steps) and 61 s (4 steps) on 16 vCPUs.", "r²SCAN single point with band energies (6 atoms, 968 k-points, bands at 205 k-points, spin-polarised): 36 s on 16 vCPUs (Intel Xeon).", "r²SCAN single point with band energies (6 atoms, 968 k-points, bands at 12 k-points, spin-polarised): 59 s on 4 vCPUs (Intel Xeon).", "r²SCAN single point with density of states (6 atoms, 216 k-points, 1,728-point k-mesh for the density of states, spin-polarised): 43 s on 4 vCPUs (Intel Xeon).", "r²SCAN+SOC single point with density of states (6 atoms, 216 k-points, 1,728-point k-mesh for the density of states): 73 s on 16 vCPUs (Intel Xeon).", "Together these used 2.8 vCPU-hours."]}}